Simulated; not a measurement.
{"material": "P6₃/mmc Ti₂AlC(0001) on Pnma Ni₂Si(001)", "family": "joints between two conductors", "design": {"substrate": "Ni2Si", "film": "Ti2AlC", "fit": 1}, "method": "One abrupt interface between two stoichiometric slabs in vacuum, at 0 K, with the film strained to the substrate. Indices are on the axes of each space group's standard setting. Each crystal was relaxed beforehand in r²SCAN+rVV10 in VASP. The learned potential PET-MAD ranked its faces and endings, and with D3 chose the arrangement, and but for magnetic metals and some other magnets set the film's thinning and inner displacements and each slab's far face, which DFT holds as they are. r²SCAN+rVV10 in our DFT code (PAW, 480 eV, dipole correction) relaxed up to 6 Å on each side of the interface, and the same atoms of each slab alone, for up to three pairs of endings. The values are those of the pair with the highest work of separation less the cost of its two cuts, which is the potential's less what the bare slabs gain in DFT.", "check_against_measurements": {"summary": "The works were compared with published values for 30 pairs. The 6 pairs of solid elements, whose values rest on estimated surface energies, were 0.27 J/m² off (root mean square), but the 24 of a metal on a carbide, nitride or boride, mostly measured as liquid drops and then raised by 28% (the median by which the solid metals' calculated surface energies exceed their liquids' measured surface tensions), were 1.3 J/m² too high on average, and their differences hardly beat predicting none (1.15 against 1.26 J/m²). The work functions of 41 faces, nearly all of elements, were 0.31 eV off, and 0.11 eV too low on average. Works between other compounds, and the distance, are unchecked. About a fifth of the library was added after this comparison: most of its magnets, ordered alloys and semimetals, every crystal of over 24 atoms, and those with Pr, Nd or a noble gas.", "properties": {"work of separation": {"bar": "missed, with an error in a change of 1.18 J/m², against a bar of 0.45 and 1.44 for predicting no change", "least_change_taken_as_resolved": "1.45 J/m²"}, "contact potential": {"bar": "missed, with an error in a change of 0.41 eV, against a bar of 0.30 and 0.82 for predicting no change", "least_change_taken_as_resolved": "0.45 eV"}}}, "warnings": ["Nothing tests how far the two crystals would react in time, or whether this interface could be grown. Other faces, endings or oxygen contents can give very different values."], "substrate": {"formula": "Ni2Si", "space_group": "Pnma", "lattice_lengths_A": [4.913, 3.698, 6.996], "face": "(001)", "cells_in_the_ending": 1, "outer_planes_before_relaxing": "Ni, Si at 0.6 Å, Ni at 1.0 Å, Ni at 1.9 Å", "on_the_relaxed_bare_face": "each element's outermost atom lies at a depth of 0.0 Å for Ni and 0.5 Å for Si", "bare_work_function_eV": 4.73}, "film": {"formula": "Ti2AlC", "space_group": "P6_3/mmc", "lattice_lengths_A": [3.052, 3.052, 13.682], "face": "(0001)", "cells_in_the_ending": 1, "outer_planes_before_relaxing": "Ti, C at 1.1 Å, Ti at 2.3 Å", "on_the_relaxed_bare_face": "each element's outermost atom lies at a depth of 0.0 Å for Ti, 1.1 Å for C and 4.6 Å for Al", "note": "The lattice lengths are the unstrained crystal's, and the bare levels the strained film's.", "bare_work_function_eV": 4.79}, "fit": "14 cells of Ti₂AlC(0001) on 6 of Ni₂Si(001), with [1-210] along [1-10], in 109.0 Å² and 256 atoms; the film is strained by +1.1% and −4.5% in the plane and +1.1% along its normal", "values": {"work_of_separation_J_per_m2": 4.5, "shortest_distance_across_A": 2.26, "contact_potential_eV": 0.06}, "standard_errors": {"work_of_separation_J_per_m2": 0.04, "contact_potential_eV": 0.14, "shortest_distance_across_A": 0.09}, "definitions": {"work_of_separation_J_per_m2": "The energy to part the interface into two relaxed slabs, with the film still strained.", "shortest_distance_across_A": "The shortest distance between an atom of the substrate and one of the film.", "contact_potential_eV": "The film's work function less the substrate's, on the bare faces that join.", "standard_errors": "Rough allowances for tied endings, a field in a slab, charge in r²SCAN's bands or a semimetal's gap on the k-mesh. They aren't statistical, and leave out the method's own error."}, "search": ["the learned potential PET-MAD, with D3's dispersion, relaxed 96 placings of 6 pairs of endings, and has a work of separation of 4.99 J/m² for this one", "Ni₂Si ends, before relaxing and in one cell of its face, in Ni, Si at 0.6 Å, Ni at 1.0 Å, Ni at 1.9 Å", "Ti₂AlC ends, before relaxing and in one cell of its face, in Ti, C at 1.1 Å, Ti at 2.3 Å"], "other_endings": ["in the same DFT with Ni₂Si ending in Ni, Si at 0.4 Å, Ni at 1.0 Å, Ni at 1.6 Å, which ranks 0.07 J/m² behind: contact potential +0.21 eV and work of separation 4.43 J/m², with a bare work function of 4.58 eV for Ni₂Si and Ti–Ni nearest across (its joined cell's furthest atom, of Ni, moved 0.91 Å)", "in the same DFT with Ni₂Si ending in Si, Ni at 0.4 Å, Ni at 1.2 Å, Si at 1.6 Å, which ranks 0.13 J/m² behind: contact potential −0.22 eV and work of separation 4.41 J/m², with a bare work function of 5.00 eV for Ni₂Si and Ti–Ni nearest across (its joined cell's furthest atom, of Si, moved 1.43 Å; less sure, for a rearranged joined cell)", "another pair of endings ties with the first, in this ranking or in the potential's alone, so its values could have come first"], "bonding": "shortest distance across 2.26 Å (Ti–Ni, the film's atom first); contacts within 1.17 times their covalent radii and 0.7 Å of both atoms' shortest: Ti–Ni 26.6 per nm² at 2.26–3.23 Å, Ti–Si 13.8 per nm² at 2.54–3.09 Å", "structure": {"cell_A": [[3.698, 4.913, 0.0], [-14.792, 9.826, 0.0], [0.0, 0.0, 40.32]], "symbols": "Ni Si Ni Ni Si Ni Ni Si Ni Ni Si Ni Ni Si Ni Ni Si Ni Ni Si Ni Ni Si Ni Ni Si Ni Ni Si Ni Ni Si Ni Ni Si Ni Ni Si Ni Ni Si Ni Ni Si Ni Ni Si Ni Ni Si Ni Ni Si Ni Ni Si Ni Ni Si Ni Ni Si Ni Ni Si Ni Ni Si Ni Ni Si Ni Ni Si Ni Ni Si Ni Ni Si Ni Ni Si Ni Ni Si Ni Ni Si Ni Ni Si Ni Ni Si Ni Ni Si Ni Ni Si Ni Ni Si Ni Ni Si Ni Ni Si Ni Ni Si Ni Ni Si Ni Ni Si Ni Ni Si Ni Ni Si Ni Ni Si Ni Ni Si Ni Ni Si Ni Ni Si Ni Ni Si Ni Ni Si Ni Al Ti C Ti Al Ti C Ti Al Ti C Ti Al Ti C Ti Al Ti C Ti Al Ti C Ti Al Ti C Ti Al Ti C Ti Al Ti C Ti Al Ti C Ti Al Ti C Ti Al Ti C Ti Al Ti C Ti Al Ti C Ti Al Ti C Ti Al Ti C Ti Al Ti C Ti Al Ti C Ti Al Ti C Ti Al Ti C Ti Al Ti C Ti Al Ti C Ti Al Ti C Ti Al Ti C Ti Al Ti C Ti Al Ti C Ti Al Ti C Ti Al Ti C Ti", "substrate_atoms": 144, "positions_from_the_learned_potential_A": [[-13.87, 9.62, 7.01], [-8.32, 10.79, 7.5], [-12.02, 8.19, 7.88], [-10.17, 11.51, 8.67], [-10.17, 13.74, 9.1], [-8.32, 10.08, 9.79], [-8.32, 12.53, 10.34], [-10.17, 11.3, 10.98], [-10.17, 13.93, 11.37], [-8.32, 10.67, 12.2], [-12.02, 8.4, 12.58], [-10.17, 12.07, 13.23], [-13.87, 9.62, 13.84], [-8.32, 10.85, 14.48], [-12.03, 8.23, 14.86], [-10.18, 11.46, 15.7], [-10.18, 13.76, 16.09], [-8.32, 10.08, 16.78], [-8.39, 12.51, 17.26], [-10.2, 11.18, 17.97], [-10.25, 14.03, 18.36], [-8.39, 10.53, 19.39], [-12.02, 8.3, 19.41], [-10.24, 12.25, 19.95], [-6.47, 9.62, 7.01], [-4.62, 5.88, 7.5], [-4.62, 8.19, 7.88], [-6.47, 6.6, 8.67], [-6.47, 8.83, 9.1], [-4.63, 5.17, 9.79], [-4.62, 7.62, 10.34], [-6.47, 6.39, 10.98], [-6.47, 9.02, 11.37], [-4.62, 5.75, 12.2], [-4.62, 8.4, 12.58], [-6.47, 7.16, 13.23], [-6.47, 9.62, 13.84], [-4.62, 5.94, 14.48], [-4.6, 8.25, 14.89], [-6.46, 6.6, 15.62], [-6.46, 8.87, 16.12], [-4.59, 5.29, 16.77], [-4.5, 7.78, 17.4], [-6.42, 6.56, 17.82], [-6.47, 9.0, 18.45], [-4.35, 6.08, 19.3], [-4.58, 8.5, 19.69], [-6.41, 6.83, 20.0], [-10.17, 9.62, 7.01], [-8.32, 5.88, 7.5], [-8.32, 8.19, 7.88], [-6.47, 11.51, 8.67], [-10.17, 8.83, 9.1], [-4.63, 10.08, 9.79], [-8.32, 7.62, 10.34], [-6.47, 11.3, 10.98], [-10.17, 9.02, 11.37], [-8.32, 5.75, 12.2], [-8.32, 8.4, 12.58], [-10.17, 7.16, 13.23], [-10.17, 9.62, 13.84], [-8.32, 5.94, 14.48], [-8.32, 8.24, 14.87], [-6.49, 11.49, 15.68], [-10.18, 8.87, 16.07], [-4.61, 10.13, 16.71], [-8.36, 7.64, 17.29], [-6.57, 11.23, 17.93], [-10.15, 8.99, 18.36], [-8.4, 5.81, 19.12], [-8.23, 8.19, 19.63], [-10.21, 7.16, 20.04], [-6.47, 4.71, 7.01], [-0.93, 5.88, 7.5], [-4.62, 3.28, 7.88], [-2.78, 6.6, 8.67], [-2.77, 8.83, 9.1], [-0.93, 5.17, 9.79], [-0.93, 7.62, 10.34], [-2.77, 6.39, 10.98], [-2.77, 9.02, 11.37], [-0.92, 5.75, 12.2], [-4.62, 3.48, 12.58], [-2.77, 7.16, 13.23], [-6.47, 4.7, 13.84], [-0.92, 5.94, 14.48], [-4.62, 3.33, 14.91], [-2.76, 6.63, 15.65], [-2.72, 8.91, 16.17], [-0.92, 5.21, 16.72], [-0.81, 7.75, 17.52], [-2.65, 6.48, 17.85], [-6.37, 4.46, 18.48], [-0.86, 5.79, 19.3], [-4.41, 3.91, 19.7], [-2.42, 7.44, 19.88], [0.92, 4.71, 7.01], [-12.02, 10.79, 7.5], [-12.02, 13.1, 7.88], [0.92, 1.69, 8.67], [0.92, 3.92, 9.1], [-12.02, 10.08, 9.79], [-12.02, 12.53, 10.34], [0.92, 1.48, 10.98], [0.92, 4.1, 11.37], [-12.02, 10.67, 12.2], [-12.02, 13.31, 12.58], [0.92, 2.25, 13.23], [0.92, 4.7, 13.84], [-12.02, 10.85, 14.48], [-12.02, 13.13, 14.87], [0.92, 1.65, 15.66], [0.92, 3.92, 16.07], [-12.03, 10.07, 16.8], [-12.01, 12.52, 17.36], [0.91, 1.43, 17.87], [0.81, 4.01, 18.34], [-12.06, 10.61, 19.42], [-12.32, 13.04, 19.68], [0.49, 2.07, 19.91], [-2.77, 4.71, 7.01], [-0.93, 0.96, 7.5], [-0.93, 3.28, 7.88], [0.92, 6.6, 8.67], [-2.77, 3.92, 9.1], [2.77, 5.17, 9.79], [-0.93, 2.71, 10.34], [0.92, 6.39, 10.98], [-2.77, 4.1, 11.37], [-0.92, 0.84, 12.2], [-0.92, 3.48, 12.58], [-2.77, 2.25, 13.23], [-2.77, 4.7, 13.84], [-0.92, 1.03, 14.48], [-0.93, 3.31, 14.89], [0.93, 6.59, 15.67], [-2.77, 3.95, 16.09], [2.76, 5.15, 16.74], [-1.03, 2.66, 17.44], [0.91, 6.18, 17.87], [-2.69, 4.35, 18.32], [2.55, 5.45, 19.35], [-1.02, 3.65, 19.7], [-2.79, 2.34, 19.82], [-7.97, 7.34, 33.31], [-9.29, 8.42, 31.05], [-9.56, 6.68, 29.88], [-7.98, 7.39, 28.72], [-9.31, 8.45, 26.45], [-7.98, 7.37, 24.2], [-9.56, 6.68, 23.05], [-9.3, 8.46, 21.96], [-5.06, 6.99, 33.31], [-6.39, 8.07, 31.05], [-6.66, 6.33, 29.88], [-5.08, 7.04, 28.72], [-6.4, 8.1, 26.45], [-5.08, 7.0, 24.18], [-6.67, 6.33, 23.02], [-6.4, 8.14, 21.91], [-11.93, 10.5, 33.31], [-13.26, 11.58, 31.05], [-13.52, 9.83, 29.88], [-11.94, 10.54, 28.72], [-13.27, 11.61, 26.45], [-11.94, 10.55, 24.23], [-13.49, 9.85, 23.04], [-13.14, 11.58, 21.9], [-9.02, 10.15, 33.31], [-10.35, 11.23, 31.05], [-10.62, 9.48, 29.88], [-9.04, 10.19, 28.72], [-10.36, 11.26, 26.45], [-9.04, 10.2, 24.24], [-10.62, 9.48, 23.09], [-10.33, 11.2, 21.95], [-6.12, 9.8, 33.31], [-7.44, 10.88, 31.05], [-7.71, 9.13, 29.88], [-6.13, 9.84, 28.72], [-7.46, 10.91, 26.45], [-6.12, 9.85, 24.21], [-7.72, 9.14, 23.1], [-7.47, 10.87, 21.9], [-3.21, 9.45, 33.31], [-8.24, 5.62, 31.05], [-4.81, 8.78, 29.88], [-3.23, 9.49, 28.72], [-8.25, 5.65, 26.45], [-3.22, 9.49, 24.18], [-4.81, 8.79, 23.08], [-8.26, 5.63, 21.8], [-1.1, 3.84, 33.31], [-2.43, 4.91, 31.05], [-2.69, 3.17, 29.88], [-1.11, 3.88, 28.72], [-2.44, 4.95, 26.45], [-1.1, 3.88, 24.1], [-2.69, 3.15, 22.97], [-2.46, 4.87, 21.66], [1.8, 3.48, 33.31], [0.48, 4.56, 31.05], [0.21, 2.82, 29.88], [1.79, 3.53, 28.72], [0.47, 4.59, 26.45], [1.81, 3.56, 24.16], [0.26, 2.83, 23.0], [0.54, 4.54, 21.67], [-10.08, 12.96, 33.31], [-11.41, 14.04, 31.05], [-11.67, 12.29, 29.88], [-10.09, 13.0, 28.72], [-11.42, 14.07, 26.45], [-10.07, 13.03, 24.22], [-11.63, 12.32, 23.07], [-11.33, 14.07, 21.83], [-10.87, 7.7, 33.31], [-12.2, 8.77, 31.05], [-8.77, 11.94, 29.88], [-10.89, 7.74, 28.72], [-12.21, 8.81, 26.45], [-10.88, 7.73, 24.23], [-8.76, 11.95, 23.07], [-12.18, 8.77, 21.92], [-2.16, 6.64, 33.31], [-3.48, 7.72, 31.05], [-3.75, 5.97, 29.88], [-2.17, 6.68, 28.72], [-3.49, 7.75, 26.45], [-2.17, 6.62, 24.14], [-3.77, 5.92, 22.97], [-3.54, 7.68, 21.93], [0.75, 6.29, 33.31], [-0.58, 7.37, 31.05], [-0.84, 5.62, 29.88], [0.74, 6.33, 28.72], [-0.59, 7.4, 26.45], [0.73, 6.31, 24.11], [-0.85, 5.57, 22.91], [-0.61, 7.33, 21.83], [-0.04, 1.03, 33.31], [-1.37, 2.11, 31.05], [2.06, 5.27, 29.88], [-0.06, 1.07, 28.72], [-1.38, 2.14, 26.45], [-0.05, 1.08, 24.17], [2.08, 5.26, 22.97], [-1.32, 2.09, 21.83], [-4.01, 4.19, 33.31], [-5.33, 5.26, 31.05], [-1.9, 8.43, 29.88], [-4.02, 4.23, 28.72], [-5.34, 5.3, 26.45], [-4.01, 4.2, 24.14], [-1.92, 8.4, 23.04], [-5.38, 5.22, 21.82]], "relaxed_positions_A": [[-13.87, 9.62, 7.01], [-8.32, 10.79, 7.5], [-12.02, 8.19, 7.88], [-10.17, 11.51, 8.67], [-10.17, 13.74, 9.1], [-8.32, 10.08, 9.79], [-8.32, 12.53, 10.34], [-10.17, 11.3, 10.98], [-10.17, 13.93, 11.37], [-8.32, 10.67, 12.2], [-12.02, 8.4, 12.58], [-10.17, 12.07, 13.23], [-13.87, 9.62, 13.84], [-8.32, 10.85, 14.48], [-12.03, 8.22, 14.87], [-10.18, 11.44, 15.71], [-10.18, 13.71, 16.09], [-8.32, 10.05, 16.76], [-8.38, 12.48, 17.31], [-10.2, 11.17, 17.98], [-10.25, 13.97, 18.35], [-8.37, 10.55, 19.37], [-12.01, 8.33, 19.45], [-10.19, 12.23, 20.0], [-6.47, 9.62, 7.01], [-4.62, 5.88, 7.5], [-4.62, 8.19, 7.88], [-6.47, 6.6, 8.67], [-6.47, 8.83, 9.1], [-4.63, 5.17, 9.79], [-4.62, 7.62, 10.34], [-6.47, 6.39, 10.98], [-6.47, 9.02, 11.37], [-4.62, 5.75, 12.2], [-4.62, 8.4, 12.58], [-6.47, 7.16, 13.23], [-6.47, 9.62, 13.84], [-4.62, 5.94, 14.48], [-4.6, 8.24, 14.89], [-6.46, 6.58, 15.64], [-6.45, 8.83, 16.13], [-4.59, 5.26, 16.76], [-4.49, 7.75, 17.42], [-6.39, 6.52, 17.84], [-6.45, 8.98, 18.46], [-4.35, 6.06, 19.36], [-4.57, 8.49, 19.74], [-6.43, 6.82, 20.04], [-10.17, 9.62, 7.01], [-8.32, 5.88, 7.5], [-8.32, 8.19, 7.88], [-6.47, 11.51, 8.67], [-10.17, 8.83, 9.1], [-4.63, 10.08, 9.79], [-8.32, 7.62, 10.34], [-6.47, 11.3, 10.98], [-10.17, 9.02, 11.37], [-8.32, 5.75, 12.2], [-8.32, 8.4, 12.58], [-10.17, 7.16, 13.23], [-10.17, 9.62, 13.84], [-8.32, 5.94, 14.48], [-8.31, 8.23, 14.87], [-6.48, 11.47, 15.68], [-10.18, 8.82, 16.08], [-4.61, 10.11, 16.71], [-8.35, 7.62, 17.33], [-6.54, 11.19, 17.92], [-10.14, 8.98, 18.36], [-8.39, 5.78, 19.17], [-8.23, 8.23, 19.65], [-10.2, 7.14, 20.04], [-6.47, 4.71, 7.01], [-0.93, 5.88, 7.5], [-4.62, 3.28, 7.88], [-2.78, 6.6, 8.67], [-2.77, 8.83, 9.1], [-0.93, 5.17, 9.79], [-0.93, 7.62, 10.34], [-2.77, 6.39, 10.98], [-2.77, 9.02, 11.37], [-0.92, 5.75, 12.2], [-4.62, 3.48, 12.58], [-2.77, 7.16, 13.23], [-6.47, 4.7, 13.84], [-0.92, 5.94, 14.48], [-4.62, 3.33, 14.9], [-2.76, 6.6, 15.66], [-2.72, 8.86, 16.17], [-0.92, 5.18, 16.71], [-0.83, 7.71, 17.5], [-2.66, 6.44, 17.89], [-6.39, 4.42, 18.47], [-0.86, 5.78, 19.33], [-4.42, 3.89, 19.7], [-2.43, 7.43, 19.92], [0.92, 4.71, 7.01], [-12.02, 10.79, 7.5], [-12.02, 13.1, 7.88], [0.92, 1.69, 8.67], [0.92, 3.92, 9.1], [-12.02, 10.08, 9.79], [-12.02, 12.53, 10.34], [0.92, 1.48, 10.98], [0.92, 4.1, 11.37], [-12.02, 10.67, 12.2], [-12.02, 13.31, 12.58], [0.92, 2.25, 13.23], [0.92, 4.7, 13.84], [-12.02, 10.85, 14.48], [-12.02, 13.12, 14.87], [0.92, 1.63, 15.68], [0.91, 3.88, 16.08], [-12.03, 10.04, 16.77], [-12.01, 12.48, 17.38], [0.9, 1.38, 17.9], [0.83, 3.97, 18.35], [-12.07, 10.62, 19.42], [-12.3, 13.02, 19.71], [0.5, 2.08, 19.93], [-2.77, 4.71, 7.01], [-0.93, 0.96, 7.5], [-0.93, 3.28, 7.88], [0.92, 6.6, 8.67], [-2.77, 3.92, 9.1], [2.77, 5.17, 9.79], [-0.93, 2.71, 10.34], [0.92, 6.39, 10.98], [-2.77, 4.1, 11.37], [-0.92, 0.84, 12.2], [-0.92, 3.48, 12.58], [-2.77, 2.25, 13.23], [-2.77, 4.7, 13.84], [-0.92, 1.03, 14.48], [-0.93, 3.31, 14.89], [0.93, 6.57, 15.68], [-2.78, 3.92, 16.1], [2.76, 5.12, 16.73], [-1.02, 2.64, 17.44], [0.91, 6.15, 17.89], [-2.7, 4.3, 18.32], [2.56, 5.44, 19.39], [-1.02, 3.64, 19.71], [-2.78, 2.33, 19.84], [-7.98, 7.33, 33.35], [-9.31, 8.41, 31.1], [-9.58, 6.66, 29.93], [-8.0, 7.37, 28.77], [-9.32, 8.44, 26.5], [-7.98, 7.34, 24.24], [-9.56, 6.65, 23.09], [-9.31, 8.41, 21.99], [-5.08, 6.98, 33.35], [-6.4, 8.06, 31.1], [-6.67, 6.31, 29.93], [-5.09, 7.02, 28.77], [-6.42, 8.09, 26.5], [-5.1, 6.97, 24.21], [-6.68, 6.3, 23.04], [-6.4, 8.11, 21.94], [-11.95, 10.49, 33.35], [-13.27, 11.57, 31.1], [-13.54, 9.82, 29.93], [-11.96, 10.53, 28.77], [-13.28, 11.6, 26.5], [-11.94, 10.53, 24.27], [-13.5, 9.82, 23.07], [-13.16, 11.56, 21.93], [-9.04, 10.14, 33.35], [-10.36, 11.22, 31.1], [-10.63, 9.47, 29.93], [-9.05, 10.18, 28.77], [-10.38, 11.25, 26.5], [-9.04, 10.17, 24.28], [-10.62, 9.45, 23.12], [-10.34, 11.18, 21.99], [-6.13, 9.79, 33.35], [-7.46, 10.87, 31.1], [-7.73, 9.12, 29.93], [-6.15, 9.83, 28.77], [-7.47, 10.9, 26.5], [-6.13, 9.82, 24.24], [-7.72, 9.12, 23.12], [-7.47, 10.86, 21.91], [-3.23, 9.44, 33.35], [-8.25, 5.6, 31.1], [-4.82, 8.77, 29.93], [-3.24, 9.48, 28.77], [-8.26, 5.64, 26.5], [-3.23, 9.46, 24.21], [-4.82, 8.76, 23.12], [-8.26, 5.6, 21.84], [-1.12, 3.82, 33.35], [-2.44, 4.9, 31.1], [-2.71, 3.15, 29.93], [-1.13, 3.86, 28.77], [-2.45, 4.93, 26.5], [-1.12, 3.85, 24.12], [-2.7, 3.12, 22.99], [-2.48, 4.84, 21.69], [1.79, 3.47, 33.35], [0.47, 4.55, 31.1], [0.2, 2.8, 29.93], [1.78, 3.51, 28.77], [0.45, 4.58, 26.5], [1.8, 3.53, 24.19], [0.25, 2.8, 23.03], [0.53, 4.51, 21.71], [-10.1, 12.95, 33.35], [-11.42, 14.03, 31.1], [-11.69, 12.28, 29.93], [-10.11, 12.99, 28.77], [-11.43, 14.06, 26.5], [-10.08, 12.99, 24.26], [-11.63, 12.29, 23.11], [-11.32, 14.04, 21.87], [-10.89, 7.68, 33.35], [-12.21, 8.76, 31.1], [-8.78, 11.93, 29.93], [-10.9, 7.72, 28.77], [-12.23, 8.79, 26.5], [-10.88, 7.7, 24.27], [-8.76, 11.91, 23.11], [-12.18, 8.73, 21.95], [-2.17, 6.63, 33.35], [-3.5, 7.71, 31.1], [-3.77, 5.96, 29.93], [-2.18, 6.67, 28.77], [-3.51, 7.74, 26.5], [-2.18, 6.59, 24.16], [-3.79, 5.88, 22.99], [-3.56, 7.65, 21.95], [0.73, 6.28, 33.35], [-0.59, 7.36, 31.1], [-0.86, 5.61, 29.93], [0.72, 6.32, 28.77], [-0.6, 7.39, 26.5], [0.72, 6.28, 24.14], [-0.86, 5.55, 22.93], [-0.63, 7.3, 21.84], [-0.06, 1.02, 33.35], [-1.38, 2.09, 31.1], [2.05, 5.26, 29.93], [-0.07, 1.06, 28.77], [-1.4, 2.13, 26.5], [-0.06, 1.06, 24.2], [2.08, 5.24, 22.99], [-1.33, 2.06, 21.84], [-4.02, 4.17, 33.35], [-5.35, 5.25, 31.1], [-1.92, 8.42, 29.93], [-4.03, 4.22, 28.77], [-5.36, 5.28, 26.5], [-4.02, 4.16, 24.16], [-1.94, 8.36, 23.06], [-5.4, 5.18, 21.82]], "largest_force_eV_per_A": 0.019}, "run_times": ["structure search with the learned potential PET-MAD and D3 (256 atoms): 797 s on 16 vCPUs (AMD EPYC).", "r²SCAN+rVV10 relaxation of a slab in our DFT code, 7 runs (112 to 256 atoms): 413 to 3,083 s each on 16 vCPUs (Intel Xeon).", "r²SCAN+rVV10 single point of a slab in our DFT code, 3 runs (256 atoms): 493 to 524 s each on 60 vCPUs (Intel Xeon).", "r²SCAN+rVV10 single point of a slab in our DFT code, 4 runs (112 to 144 atoms): 203 to 838 s each on 16 vCPUs (Intel Xeon)."]}